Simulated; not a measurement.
{"material": "I4/mmm Gd₂BiO₂(103) on Im-3m Mo(110)", "family": "joints between two conductors", "design": {"substrate": "Mo", "film": "Gd2BiO2", "fit": 1}, "method": "One abrupt interface between two stoichiometric slabs in vacuum, at 0 K, with the film strained to the substrate. Indices are on the axes of each space group's standard setting. Each crystal was relaxed beforehand in r²SCAN+rVV10 in VASP. The learned potential PET-MAD ranked its faces and endings, and with D3 chose the arrangement, and but for magnetic metals and some other magnets set the film's thinning and inner displacements and each slab's far face, which DFT holds as they are. r²SCAN+rVV10 in our DFT code (PAW, 480 eV, dipole correction) relaxed up to 6 Å on each side of the interface, and the same atoms of each slab alone, for up to three pairs of endings. The values are those of the pair with the highest work of separation less the cost of its two cuts, which is the potential's less what the bare slabs gain in DFT.", "check_against_measurements": {"summary": "The works were compared with published values for 30 pairs. The 6 pairs of solid elements, whose values rest on estimated surface energies, were 0.27 J/m² off (root mean square), but the 24 of a metal on a carbide, nitride or boride, mostly measured as liquid drops and then raised by 28% (the median by which the solid metals' calculated surface energies exceed their liquids' measured surface tensions), were 1.3 J/m² too high on average, and their differences hardly beat predicting none (1.15 against 1.26 J/m²). The work functions of 41 faces, nearly all of elements, were 0.31 eV off, and 0.11 eV too low on average. Works between other compounds, and the distance, are unchecked. About a fifth of the library was added after this comparison: most of its magnets, ordered alloys and semimetals, every crystal of over 24 atoms, and those with Pr, Nd or a noble gas.", "properties": {"work of separation": {"bar": "missed, with an error in a change of 1.18 J/m², against a bar of 0.45 and 1.44 for predicting no change", "least_change_taken_as_resolved": "1.45 J/m²"}, "contact potential": {"bar": "missed, with an error in a change of 0.41 eV, against a bar of 0.30 and 0.82 for predicting no change", "least_change_taken_as_resolved": "0.45 eV"}}}, "warnings": ["The 4f electrons of Gd are held in the core, as for a trivalent atom, by pslibrary's PAW files with an added f projector that was set by agreement with VASP.", "Nothing tests how far the two crystals would react in time, or whether this interface could be grown. Other faces, endings or oxygen contents can give very different values."], "caution": "Some of these results are doubtful; see the notes after them.", "substrate": {"formula": "Mo", "space_group": "Im-3m", "lattice_lengths_A": [3.149, 3.149, 3.149], "face": "(110)", "cells_in_the_ending": 1, "outer_planes_before_relaxing": "Mo, Mo at 2.2 Å", "bare_work_function_eV": 4.7}, "film": {"formula": "Gd2BiO2", "space_group": "I4/mmm", "lattice_lengths_A": [3.882, 3.882, 13.511], "face": "(103)", "cells_in_the_ending": 1, "outer_planes_before_relaxing": "O, Gd₂Bi at 0.7 Å, O at 1.5 Å, O at 2.9 Å", "on_the_relaxed_bare_face": "each element's outermost atom lies at a depth of 0.0 Å for O, 0.4 Å for Bi and 0.7 Å for Gd", "note": "The lattice lengths are the unstrained crystal's, and the bare levels the strained film's.", "bare_work_function_eV": 3.88}, "fit": "2 cells of Gd₂BiO₂(103) on 10 of Mo(110), with [010] along [1-12], in 70.1 Å² and 100 atoms; the film is strained by +4.5% and −3.1% in the plane and −0.3% along its normal", "values": {"work_of_separation_J_per_m2": 2.24, "shortest_distance_across_A": 2.06, "contact_potential_eV": -0.82}, "standard_errors": {}, "definitions": {"work_of_separation_J_per_m2": "The energy to part the interface into two relaxed slabs, with the film still strained.", "shortest_distance_across_A": "The shortest distance between an atom of the substrate and one of the film.", "contact_potential_eV": "The film's work function less the substrate's, on the bare faces that join."}, "search": ["the learned potential PET-MAD, with D3's dispersion, relaxed 32 placings, and has a work of separation of 2.32 J/m² for this one", "Gd₂BiO₂ ends, before relaxing and in one cell of its face, in O, Gd₂Bi at 0.7 Å, O at 1.5 Å, O at 2.9 Å", "the potential has no spin, and was given Y in place of Gd"], "other_endings": [], "bonding": "shortest distance across 2.06 Å (O–Mo, the film's atom first); contacts within 1.17 times their covalent radii and 0.7 Å of both atoms' shortest: O–Mo 5.7 per nm² at 2.06–2.30 Å, Bi–Mo 8.6 per nm² at 2.80–3.11 Å, Gd–Mo 5.7 per nm² at 2.98–3.52 Å", "structure": {"cell_A": [[0.0, 7.713, 0.0], [-9.09, 2.571, 0.0], [0.0, 0.0, 38.4]], "symbols": "Mo Mo Mo Mo Mo Mo Mo Mo Mo Mo Mo Mo Mo Mo Mo Mo Mo Mo Mo Mo Mo Mo Mo Mo Mo Mo Mo Mo Mo Mo Mo Mo Mo Mo Mo Mo Mo Mo Mo Mo Mo Mo Mo Mo Mo Mo Mo Mo Mo Mo Mo Mo Mo Mo Mo Mo Mo Mo Mo Mo O Gd Bi Gd O O Gd Bi Gd O O Gd Bi Gd O O Gd Bi Gd O O Gd Bi Gd O O Gd Bi Gd O O Gd Bi Gd O O Gd Bi Gd O", "substrate_atoms": 60, "positions_from_the_learned_potential_A": [[-5.45, 3.86, 7.64], [-6.36, 2.57, 9.76], [-5.45, 3.86, 11.99], [-6.36, 2.57, 14.21], [-5.43, 3.86, 16.44], [-6.48, 2.59, 18.6], [-6.36, 6.43, 7.64], [-7.27, 5.14, 9.76], [-6.36, 6.43, 11.99], [-7.26, 5.14, 14.21], [-6.35, 6.43, 16.49], [-7.19, 5.12, 18.62], [-7.27, 9.0, 7.64], [-8.18, 7.71, 9.76], [-7.27, 9.0, 11.99], [-8.17, 7.71, 14.2], [-7.31, 9.01, 16.45], [-8.17, 7.69, 18.75], [-2.73, 3.86, 7.64], [-3.64, 2.57, 9.76], [-2.73, 3.86, 11.99], [-3.64, 2.57, 14.19], [-2.73, 3.86, 16.4], [-3.67, 2.52, 18.62], [-3.64, 6.43, 7.64], [-4.54, 5.14, 9.76], [-3.64, 6.43, 11.99], [-4.55, 5.14, 14.2], [-3.67, 6.44, 16.45], [-4.49, 5.03, 18.76], [-4.55, 1.29, 7.64], [-5.45, 7.71, 9.76], [-4.54, 1.29, 11.99], [-5.46, 7.71, 14.2], [-4.57, 1.31, 16.43], [-5.47, 7.86, 18.59], [-8.18, 3.86, 7.64], [-0.0, 7.71, 9.76], [-8.18, 3.86, 11.99], [-0.0, 0.0, 14.2], [-8.19, 3.86, 16.44], [-0.11, 7.72, 18.63], [-0.0, 3.86, 7.64], [-0.91, 2.57, 9.76], [0.0, 3.86, 11.99], [-0.91, 2.57, 14.2], [-9.05, 6.38, 16.44], [-0.9, 2.59, 18.63], [-0.91, 6.43, 7.64], [-1.82, 5.14, 9.76], [-0.91, 6.43, 11.99], [-1.82, 5.14, 14.21], [-0.88, 6.41, 16.42], [-1.8, 5.11, 18.39], [-1.82, 1.29, 7.64], [-2.73, 7.71, 9.76], [-1.82, 1.29, 11.99], [-2.74, 7.71, 14.21], [-1.84, 1.27, 16.44], [-2.75, 7.66, 18.57], [-4.06, 5.44, 30.76], [-6.13, 5.44, 29.92], [-0.12, 4.79, 30.01], [-3.26, 7.37, 30.06], [-5.31, 7.37, 29.27], [-6.51, 5.46, 27.78], [-8.65, 9.37, 27.11], [-2.62, 5.11, 27.15], [-5.7, 7.38, 27.03], [-7.81, 7.43, 26.36], [-0.09, 6.84, 24.92], [-2.25, 6.9, 24.28], [-5.4, 5.26, 24.18], [-8.38, 7.47, 24.2], [-1.44, 4.96, 23.5], [-2.84, 6.96, 22.11], [-4.98, 6.98, 21.48], [-8.32, 5.75, 21.09], [-2.12, 4.99, 21.37], [-4.33, 5.06, 20.81], [-4.06, 1.58, 30.76], [-6.13, 9.3, 29.92], [-0.12, 0.93, 30.01], [-3.26, 3.52, 30.06], [-5.31, 3.51, 29.27], [-6.51, 9.32, 27.78], [-8.65, 5.51, 27.11], [-2.62, 1.25, 27.15], [-5.7, 3.52, 27.03], [-7.81, 3.57, 26.36], [-0.1, 2.99, 24.93], [-2.26, 3.03, 24.29], [-5.37, 9.03, 24.16], [-8.36, 3.63, 24.22], [-1.39, 1.11, 23.52], [-2.89, 3.02, 22.12], [-4.98, 3.11, 21.42], [-7.95, 9.5, 21.09], [-1.96, 1.15, 21.37], [-3.99, 8.71, 20.2]], "relaxed_positions_A": [[-5.45, 3.86, 7.64], [-6.36, 2.57, 9.76], [-5.45, 3.86, 11.99], [-6.37, 2.58, 14.22], [-5.43, 3.86, 16.42], [-6.49, 2.59, 18.6], [-6.36, 6.43, 7.64], [-7.27, 5.14, 9.76], [-6.36, 6.43, 11.99], [-7.27, 5.14, 14.21], [-6.36, 6.42, 16.46], [-7.2, 5.11, 18.61], [-7.27, 9.0, 7.64], [-8.18, 7.71, 9.76], [-7.27, 9.0, 11.99], [-8.18, 7.71, 14.22], [-7.28, 8.99, 16.43], [-8.16, 7.7, 18.71], [-2.73, 3.86, 7.64], [-3.64, 2.57, 9.76], [-2.73, 3.86, 11.99], [-3.63, 2.57, 14.2], [-2.74, 3.87, 16.4], [-3.65, 2.53, 18.62], [-3.64, 6.43, 7.64], [-4.54, 5.14, 9.76], [-3.64, 6.43, 11.99], [-4.55, 5.14, 14.21], [-3.67, 6.45, 16.42], [-4.52, 5.09, 18.76], [-4.55, 1.29, 7.64], [-5.45, 7.71, 9.76], [-4.54, 1.29, 11.99], [-5.47, 7.71, 14.21], [-4.55, 1.3, 16.42], [-5.43, 7.8, 18.59], [-8.18, 3.86, 7.64], [0.0, 7.71, 9.76], [-8.18, 3.86, 11.99], [-0.0, 0.0, 14.21], [-8.18, 3.85, 16.44], [-0.1, 7.7, 18.64], [-0.0, 3.86, 7.64], [-0.91, 2.57, 9.76], [0.0, 3.86, 11.99], [-0.9, 2.57, 14.21], [-9.07, 6.39, 16.42], [-0.91, 2.59, 18.64], [-0.91, 6.43, 7.64], [-1.82, 5.14, 9.76], [-0.91, 6.43, 11.99], [-1.82, 5.14, 14.2], [-0.9, 6.42, 16.41], [-1.81, 5.16, 18.42], [-1.82, 1.29, 7.64], [-2.73, 7.71, 9.76], [-1.82, 1.29, 11.99], [-2.73, 7.71, 14.21], [-1.84, 1.29, 16.44], [-2.74, 7.66, 18.58], [-4.1, 5.43, 30.83], [-6.18, 5.44, 29.99], [-0.17, 4.79, 30.08], [-3.3, 7.37, 30.13], [-5.36, 7.37, 29.34], [-6.55, 5.46, 27.85], [-8.69, 9.37, 27.18], [-2.66, 5.11, 27.22], [-5.75, 7.38, 27.1], [-7.86, 7.43, 26.43], [-0.09, 6.84, 24.97], [-2.29, 6.91, 24.34], [-5.34, 5.23, 24.27], [-8.36, 7.48, 24.21], [-1.44, 4.97, 23.54], [-2.88, 6.97, 22.16], [-5.04, 7.02, 21.55], [-8.35, 5.71, 21.09], [-2.1, 5.0, 21.38], [-4.34, 5.09, 20.82], [-4.1, 1.58, 30.83], [-6.18, 9.3, 29.99], [-0.17, 0.93, 30.08], [-3.3, 3.52, 30.13], [-5.36, 3.51, 29.34], [-6.55, 9.32, 27.85], [-8.69, 5.51, 27.18], [-2.66, 1.25, 27.22], [-5.75, 3.52, 27.1], [-7.86, 3.57, 26.43], [-0.1, 2.99, 24.97], [-2.28, 3.04, 24.35], [-5.3, 9.06, 24.28], [-8.34, 3.63, 24.23], [-1.4, 1.11, 23.55], [-2.91, 3.04, 22.15], [-5.03, 3.16, 21.52], [-7.91, 9.47, 21.1], [-1.98, 1.16, 21.37], [-4.03, 8.7, 20.18]], "largest_force_eV_per_A": 0.047}, "notes_on_the_results": {"known_limit": "Where our DFT code holds a lanthanide's 4f shell in the core, it uses pslibrary's PAW files with an added f projector. That projector was set by agreement with VASP, so a repeat in VASP isn't wholly independent. "}, "run_times": ["structure search with the learned potential PET-MAD and D3 (100 atoms): 101 s on 16 vCPUs (Intel Xeon).", "r²SCAN+rVV10 relaxation of a slab in our DFT code, 2 runs (40 to 100 atoms): 123 to 864 s each on 16 vCPUs (AMD EPYC, Intel Xeon).", "r²SCAN+rVV10 single point of a slab in our DFT code, 2 runs (40 to 100 atoms): 111 to 937 s each on 16 vCPUs (Intel Xeon).", "r²SCAN+rVV10 relaxation of a slab in our DFT code (60 atoms): 30 s on 16 vCPUs (AMD EPYC).", "r²SCAN+rVV10 single point of a slab in our DFT code (60 atoms): 30 s on 16 vCPUs (AMD EPYC)."]}